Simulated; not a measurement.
{"material": "CuAu(101) on TaN-ended TaN(11−21) (ε-TaN structure)", "family": "metal films on conducting carbides and nitrides", "design": {"metal": "CuAu(101)", "substrate": "epsilon-TaN(11-21):TaN"}, "interface": "CuAu(101) on TaN-ended TaN(11−21) (ε-TaN structure)", "metal_structure": "L1₀", "model": "A clean film on a clean face, at 0 K. It is strained to a common cell with at least six of its atoms to a layer, and never to a smaller one or a multiple of that, even where the two lattices match, so it usually meets the face at many different sites. The work of adhesion is the work to part them, or twice the metal's surface energy if that is less. The contact angle follows from it by the Young–Dupré equation.", "method": "r²SCAN+rVV10 with PAW at 450 eV, in the DFT code. The learned potential PET-MAD searched for the face's reconstruction and the film's placing, and DFT relaxed the lowest that it found, with the ceramic's lower half held and the film's outer layers rigid. There is no dipole correction. Each material's crystal and surface energy, and an insulator's band edges, were calculated once beforehand, and aren't among this design's timed runs.", "check_against_measurements": {"summary": "The work of adhesion was compared with published wetting, mostly read at second hand (Samsonov 1980, Xiao 1996, Nicholas 1998, Frage 2002, and others). Nearly all is of liquid drops, whose works were divided by 0.78, the median ratio of the liquids' measured tensions to the calculated surface energies. Only six pairs on these crystals were scored, too few for a verdict. Changes between Ag, Cu, Co and Ni on TiN were 0.89 J/m² off, against 1.68 for predicting none. The one change of substrate was 2.7 J/m² off, against a single doubtful angle for Co on ZrN, so the least change is supported only for a change of metal. On TiN and TiC, Ag, Cu, Co and Sn came out 0.5 to 1.2 J/m² too high. Pairs that reacted in the laboratory or were disputed were left out, though some are allowed here, such as Co on TiC. The angle was not scored, and the height is unchecked. Those six are all on the rock salt structure. Two that were found later, Cu on Mo₂C and Ag on Ti₂SnC, were missed by 0.1 and 0.2 J/m². The second was calculated to wet fully, so its value is just twice silver's surface energy. The other structures are unchecked, as are films of Sb, Bi and compounds.", "properties": {"work of adhesion": {"bar": "missed, with an error in a change of 1.30 J/m² where at most 0.45 was allowed, on 4 independent changes where 8 were needed", "least_change_taken_as_resolved": "1.5 J/m²"}}}, "warnings": ["This face's ending names its highest atoms, or an ionic crystal's highest cation, which needn't make up its whole outer plane.", "The film is perfectly ordered, and none of its elements is let gather at a face. Its contact angle is only formal."], "work_of_adhesion_J_per_m2": 2.57, "work_to_part_J_per_m2": 2.57, "work_to_part_before_sides_relax_J_per_m2": 3.09, "work_to_part_by_PET_MAD_J_per_m2": 1.93, "given_back_as_sides_relax_J_per_m2": {"film": 0.28, "ceramic": 0.24}, "contact_angle_degrees": 34, "metal_surface_energy_J_per_m2": 1.41, "ceramic_surface_energy_mean_of_both_faces_J_per_m2": 3.29, "first_layer_above_highest_ceramic_atom_angstrom": 2.1, "first_layer_to_nearest_ceramic_atom": {"Au–Ta": {"least_angstrom": 2.72, "mean_angstrom": 2.91, "film_atoms": 8, "film_atoms_near_the_least": 6, "near_means_within_angstrom": 0.35}, "Au–N": {"least_angstrom": 2.45, "mean_angstrom": 2.99, "film_atoms": 8, "film_atoms_near_the_least": 2, "near_means_within_angstrom": 0.35}, "Cu–Ta": {"least_angstrom": 2.56, "mean_angstrom": 2.67, "film_atoms": 8, "film_atoms_near_the_least": 8, "near_means_within_angstrom": 0.35}, "Cu–N": {"least_angstrom": 2.13, "mean_angstrom": 2.66, "film_atoms": 8, "film_atoms_near_the_least": 4, "near_means_within_angstrom": 0.35}}, "in_the_top_angstrom_of_a_cell_of_the_bare_face": "3 N and 3 Ta", "area_angstrom2": 105.0, "film_principal_strains": [0.0265, -0.0094], "angle_as_laid_between_film_shortest_in_plane_bond_and_face_shortest_repeat_degrees": 7.9, "k_mesh": [3, 2, 1], "crystals": ["TaN is indexed in P-62m, with a = 5.189 Å, c = 2.904 Å, as DFT relaxed it. It started from the Crystallography Open Database's entry 2106407, which PET-MAD relaxed first.", "CuAu is indexed in P4/mmm, with a = 2.845 Å, c = 3.533 Å, as DFT relaxed it. It started from the Crystallography Open Database's entry 9004223, which PET-MAD relaxed first."], "structure_relaxed_by_PET_MAD": {"cell_angstrom": [[-6.792, 5.886, 0.0], [-4.255, -11.772, 0.0], [0.0, 0.0, 28.847]], "elements": ["Ta", "Ta", "Ta", "N", "N", "N", "N", "N", "N", "N", "N", "N", "Ta", "Ta", "Ta", "Ta", "Ta", "Ta", "Ta", "Ta", "Ta", "N", "N", "N", "N", "N", "N", "N", "N", "N", "Ta", "Ta", "Ta", "Ta", "Ta", "Ta", "Ta", "Ta", "Ta", "N", "N", "N", "N", "N", "N", "N", "N", "N", "Ta", "Ta", "Ta", "Ta", "Ta", "Ta", "Ta", "Ta", "Ta", "N", "N", "N", "N", "N", "N", "N", "N", "N", "Ta", "Ta", "Ta", "Ta", "Ta", "Ta", "Ta", "Ta", "Ta", "N", "N", "N", "N", "N", "N", "N", "N", "N", "Ta", "Ta", "Ta", "Ta", "Ta", "Ta", "Cu", "Cu", "Cu", "Cu", "Cu", "Cu", "Cu", "Cu", "Au", "Au", "Au", "Au", "Au", "Au", "Au", "Au", "Cu", "Cu", "Cu", "Cu", "Cu", "Cu", "Cu", "Cu", "Au", "Au", "Au", "Au", "Au", "Au", "Au", "Au", "Cu", "Cu", "Cu", "Cu", "Cu", "Cu", "Cu", "Cu", "Au", "Au", "Au", "Au", "Au", "Au", "Au", "Au", "Cu", "Cu", "Cu", "Cu", "Cu", "Cu", "Cu", "Cu", "Au", "Au", "Au", "Au", "Au", "Au", "Au", "Au"], "positions_angstrom": [[-0.923, -1.424, 6.257], [-6.024, -7.31, 6.257], [-6.869, -1.424, 6.257], [-3.84, -4.206, 6.33], [-4.685, 1.68, 6.33], [-9.786, -4.206, 6.33], [-6.83, -3.151, 5.5], [-7.675, 2.735, 5.5], [-5.984, -9.037, 5.5], [-8.225, 0.062, 6.574], [-2.278, 0.062, 6.574], [-7.379, -5.824, 6.574], [-6.685, 1.657, 6.729], [-4.994, -10.115, 6.729], [-5.839, -4.229, 6.729], [-4.308, -0.184, 6.825], [-9.409, -6.07, 6.825], [-3.463, -6.07, 6.825], [-2.861, -3.234, 7.735], [-3.707, 2.652, 7.735], [-8.808, -3.234, 7.735], [-0.042, -0.076, 8.11], [-5.143, -5.962, 8.11], [-5.989, -0.076, 8.11], [-7.876, 1.968, 8.535], [-6.184, -9.804, 8.535], [-7.03, -3.918, 8.535], [-3.717, -1.565, 8.486], [-8.818, -7.451, 8.486], [-2.871, -7.451, 8.486], [-6.625, 3.783, 8.735], [-4.934, -7.989, 8.735], [-5.779, -2.103, 8.735], [-2.097, -0.14, 8.731], [-7.198, -6.026, 8.731], [-8.044, -0.14, 8.731], [-4.255, -4.91, 9.685], [-5.101, 0.976, 9.685], [-10.202, -4.91, 9.685], [-1.435, -1.65, 10.152], [-6.534, -7.534, 10.163], [-7.364, -1.63, 10.177], [-2.499, -5.532, 10.439], [-3.337, 0.352, 10.439], [-8.439, -5.529, 10.439], [-5.113, -3.273, 10.446], [-5.962, 2.62, 10.446], [-4.265, -9.152, 10.447], [-3.516, -1.815, 10.661], [-8.618, -7.695, 10.666], [-9.46, -1.803, 10.671], [-8.086, 2.143, 10.668], [-6.388, -9.63, 10.671], [-7.229, -3.739, 10.675], [-0.572, -0.659, 11.7], [-5.672, -6.541, 11.711], [-6.476, -0.61, 11.734], [-2.837, -3.274, 12.15], [-3.687, 2.606, 12.157], [-8.781, -3.272, 12.134], [-4.69, -1.384, 12.364], [-5.565, 4.546, 12.356], [-3.884, -7.243, 12.382], [-7.495, 1.042, 12.37], [-1.499, 1.02, 12.362], [-6.617, -4.876, 12.389], [-4.956, -3.495, 12.589], [-5.82, 2.418, 12.581], [-4.115, -9.362, 12.585], [-2.755, -5.405, 12.587], [-3.567, 0.467, 12.58], [-8.681, -5.406, 12.583], [-1.943, -2.237, 13.7], [-7.071, -8.154, 13.734], [-7.882, -2.235, 13.674], [-4.413, -5.089, 13.925], [-5.312, 0.732, 13.695], [-10.332, -5.064, 13.883], [-6.946, 2.89, 14.367], [-5.262, -8.882, 14.336], [-6.092, -2.976, 14.279], [-2.938, -0.57, 14.368], [-8.045, -6.461, 14.348], [-8.875, -0.57, 14.281], [-5.022, -1.197, 14.479], [-5.83, 4.679, 14.46], [-4.142, -7.082, 14.518], [-7.267, 0.734, 14.474], [-1.318, 0.776, 14.46], [-6.427, -5.101, 14.513], [-8.56, -6.324, 16.558], [-11.982, -3.555, 16.623], [-10.788, -8.916, 16.484], [-14.017, -5.903, 16.534], [-12.606, -10.934, 16.89], [-15.953, -8.121, 16.89], [-14.354, -13.294, 16.933], [-11.171, -16.021, 16.924], [-11.285, -6.236, 16.761], [-7.957, -9.117, 16.369], [-13.436, -8.527, 16.558], [-9.807, -11.367, 16.776], [-15.233, -10.701, 16.667], [-11.72, -13.437, 16.676], [-17.036, -12.816, 16.711], [-13.459, -15.481, 15.689], [-10.096, -5.287, 18.876], [-13.591, -2.432, 18.843], [-12.092, -7.574, 18.894], [-8.587, -10.376, 18.873], [-13.965, -9.728, 18.91], [-10.557, -12.699, 18.963], [-15.86, -11.976, 18.942], [-12.543, -14.917, 18.824], [-9.445, -7.859, 18.664], [-12.784, -4.97, 18.826], [-11.24, -10.078, 18.944], [-14.676, -7.109, 18.923], [-13.186, -12.33, 19.016], [-16.612, -9.412, 19.013], [-15.173, -14.593, 18.953], [-11.753, -17.531, 18.954], [-8.181, -7.025, 21.13], [-11.577, -4.082, 21.13], [-10.094, -9.233, 21.13], [-13.49, -6.29, 21.13], [-12.006, -11.44, 21.13], [-15.402, -8.497, 21.13], [-13.919, -13.647, 21.13], [-17.315, -10.704, 21.13], [-10.835, -6.658, 21.131], [-14.231, -3.714, 21.131], [-12.748, -8.865, 21.131], [-9.352, -11.808, 21.131], [-14.661, -11.072, 21.131], [-11.265, -14.015, 21.131], [-16.574, -13.279, 21.131], [-13.178, -16.222, 21.131], [-9.517, -5.868, 23.346], [-12.913, -2.924, 23.346], [-11.43, -8.075, 23.346], [-14.826, -5.132, 23.346], [-13.343, -10.282, 23.346], [-9.947, -13.225, 23.346], [-15.255, -12.489, 23.346], [-11.859, -15.432, 23.346], [-8.775, -8.443, 23.347], [-12.171, -5.5, 23.347], [-10.688, -10.65, 23.347], [-14.084, -7.707, 23.347], [-12.601, -12.857, 23.347], [-15.997, -9.914, 23.347], [-14.514, -15.064, 23.347], [-17.91, -12.122, 23.347]]}, "structure_relaxed_by_DFT": {"cell_angstrom": [[-6.792, 5.886, 0.0], [-4.255, -11.772, 0.0], [0.0, 0.0, 28.847]], "elements": ["Ta", "Ta", "Ta", "N", "N", "N", "N", "N", "N", "N", "N", "N", "Ta", "Ta", "Ta", "Ta", "Ta", "Ta", "Ta", "Ta", "Ta", "N", "N", "N", "N", "N", "N", "N", "N", "N", "Ta", "Ta", "Ta", "Ta", "Ta", "Ta", "Ta", "Ta", "Ta", "N", "N", "N", "N", "N", "N", "N", "N", "N", "Ta", "Ta", "Ta", "Ta", "Ta", "Ta", "Ta", "Ta", "Ta", "N", "N", "N", "N", "N", "N", "N", "N", "N", "Ta", "Ta", "Ta", "Ta", "Ta", "Ta", "Ta", "Ta", "Ta", "N", "N", "N", "N", "N", "N", "N", "N", "N", "Ta", "Ta", "Ta", "Ta", "Ta", "Ta", "Cu", "Cu", "Cu", "Cu", "Cu", "Cu", "Cu", "Cu", "Au", "Au", "Au", "Au", "Au", "Au", "Au", "Au", "Cu", "Cu", "Cu", "Cu", "Cu", "Cu", "Cu", "Cu", "Au", "Au", "Au", "Au", "Au", "Au", "Au", "Au", "Cu", "Cu", "Cu", "Cu", "Cu", "Cu", "Cu", "Cu", "Au", "Au", "Au", "Au", "Au", "Au", "Au", "Au", "Cu", "Cu", "Cu", "Cu", "Cu", "Cu", "Cu", "Cu", "Au", "Au", "Au", "Au", "Au", "Au", "Au", "Au"], "positions_angstrom": [[-0.923, -1.424, 6.257], [-6.024, -7.31, 6.257], [-6.869, -1.424, 6.257], [-3.84, -4.206, 6.33], [-4.685, 1.68, 6.33], [-9.786, -4.206, 6.33], [-6.83, -3.151, 5.5], [-7.675, 2.735, 5.5], [-5.984, -9.037, 5.5], [-8.225, 0.062, 6.574], [-2.278, 0.062, 6.574], [-7.379, -5.824, 6.574], [-6.685, 1.657, 6.729], [-4.994, -10.115, 6.729], [-5.839, -4.229, 6.729], [-4.308, -0.184, 6.825], [-9.409, -6.07, 6.825], [-3.463, -6.07, 6.825], [-2.861, -3.234, 7.735], [-3.707, 2.652, 7.735], [-8.808, -3.234, 7.735], [-0.042, -0.076, 8.11], [-5.143, -5.962, 8.11], [-5.989, -0.076, 8.11], [-7.876, 1.968, 8.535], [-6.184, -9.804, 8.535], [-7.03, -3.918, 8.535], [-3.717, -1.565, 8.486], [-8.818, -7.451, 8.486], [-2.871, -7.451, 8.486], [-6.625, 3.783, 8.735], [-4.934, -7.989, 8.735], [-5.779, -2.103, 8.735], [-2.097, -0.14, 8.731], [-7.198, -6.026, 8.731], [-8.044, -0.14, 8.731], [-4.255, -4.91, 9.685], [-5.101, 0.976, 9.685], [-10.202, -4.91, 9.685], [-1.449, -1.667, 10.119], [-6.552, -7.553, 10.12], [-7.392, -1.663, 10.116], [-2.487, -5.535, 10.447], [-3.332, 0.348, 10.45], [-8.433, -5.54, 10.449], [-5.116, -3.263, 10.463], [-5.965, 2.623, 10.468], [-4.276, -9.149, 10.462], [-3.523, -1.809, 10.662], [-8.627, -7.695, 10.664], [-9.471, -1.806, 10.659], [-8.082, 2.133, 10.668], [-6.393, -9.641, 10.665], [-7.233, -3.754, 10.666], [-0.565, -0.657, 11.652], [-5.668, -6.54, 11.654], [-6.497, -0.642, 11.638], [-2.836, -3.278, 12.133], [-3.692, 2.598, 12.129], [-8.793, -3.292, 12.108], [-4.713, -1.323, 12.352], [-5.568, 4.57, 12.357], [-3.88, -7.214, 12.356], [-7.429, 1.025, 12.358], [-1.47, 1.024, 12.352], [-6.585, -4.864, 12.366], [-4.955, -3.464, 12.594], [-5.8, 2.42, 12.605], [-4.112, -9.344, 12.585], [-2.725, -5.401, 12.586], [-3.564, 0.491, 12.595], [-8.663, -5.399, 12.586], [-1.946, -2.24, 13.678], [-7.052, -8.128, 13.683], [-7.867, -2.222, 13.622], [-4.36, -5.028, 13.914], [-5.211, 0.848, 13.855], [-10.286, -5.01, 13.903], [-6.913, 2.944, 14.336], [-5.241, -8.834, 14.289], [-6.068, -2.924, 14.241], [-2.887, -0.516, 14.326], [-8.004, -6.424, 14.307], [-8.831, -0.544, 14.225], [-4.963, -1.144, 14.485], [-5.779, 4.718, 14.472], [-4.123, -7.032, 14.497], [-7.226, 0.783, 14.481], [-1.284, 0.832, 14.463], [-6.38, -5.066, 14.502], [-8.544, -6.244, 16.547], [-12.046, -3.524, 16.633], [-10.836, -8.916, 16.441], [-14.0, -5.82, 16.503], [-12.622, -10.859, 16.871], [-16.019, -8.113, 16.867], [-14.38, -13.274, 16.91], [-11.206, -15.97, 16.905], [-11.293, -6.235, 16.741], [-7.995, -9.053, 16.294], [-13.482, -8.454, 16.49], [-9.808, -11.372, 16.8], [-15.225, -10.658, 16.681], [-11.772, -13.398, 16.625], [-17.035, -12.771, 16.68], [-13.477, -15.444, 15.654], [-10.062, -5.267, 18.826], [-13.593, -2.434, 18.786], [-12.106, -7.581, 18.852], [-8.557, -10.332, 18.828], [-13.937, -9.69, 18.871], [-10.572, -12.726, 18.918], [-15.836, -11.985, 18.898], [-12.531, -14.896, 18.805], [-9.444, -7.836, 18.616], [-12.758, -4.971, 18.816], [-11.22, -10.072, 18.911], [-14.687, -7.085, 18.858], [-13.18, -12.311, 18.957], [-16.59, -9.423, 18.971], [-15.157, -14.582, 18.923], [-11.717, -17.525, 18.924], [-8.149, -7.034, 21.058], [-11.545, -4.091, 21.058], [-10.062, -9.241, 21.058], [-13.458, -6.298, 21.058], [-11.975, -11.448, 21.058], [-15.371, -8.505, 21.058], [-13.888, -13.656, 21.058], [-17.284, -10.713, 21.058], [-10.804, -6.666, 21.058], [-14.2, -3.723, 21.058], [-12.717, -8.873, 21.058], [-9.321, -11.816, 21.058], [-14.629, -11.081, 21.058], [-11.233, -14.024, 21.058], [-16.542, -13.288, 21.058], [-13.146, -16.231, 21.058], [-9.485, -5.876, 23.274], [-12.881, -2.933, 23.274], [-11.398, -8.083, 23.274], [-14.794, -5.14, 23.274], [-13.311, -10.29, 23.274], [-9.915, -13.234, 23.274], [-15.224, -12.498, 23.274], [-11.828, -15.441, 23.274], [-8.744, -8.451, 23.274], [-12.14, -5.508, 23.274], [-10.657, -10.658, 23.274], [-14.053, -7.715, 23.274], [-12.57, -12.866, 23.274], [-15.966, -9.923, 23.274], [-14.482, -15.073, 23.274], [-17.878, -12.13, 23.274]]}, "run_times": ["search of a film's placings with PET-MAD (154 atoms): 108 s on 16 vCPUs (AMD EPYC).", "r²SCAN+rVV10 relaxation of a slab, 5 runs (64 to 154 atoms): 55 to 772 s each on 16 vCPUs (AMD EPYC, Intel Xeon)."]}